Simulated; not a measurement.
{"formula": "Na3BaSr2Sb3", "space_group": "Amm2", "property": "band gap under pressure", "method": {"name": "r²SCAN+rVV10, from cells of slightly less and more volume with the shape and atoms relaxed, at 0 K", "program": "dft", "known_error": "In our tests of r²SCAN on nine mostly stiff crystals without moments, the gap's dE/d ln V was on average 1.0 eV from the measured one and its dE/dP 7 meV per GPa, though a soft crystal's error per GPa can be many times that."}, "notes": ["The slopes leave out spin–orbit coupling, which can change them.", "The remaining notes are on the crystal's structure and ground state.", "The gap in r²SCAN+rVV10 is typically 20 to 30% too narrow, by our tests.", "With spin–orbit coupling a gap in r²SCAN+rVV10 is usually too narrow, so it needn't be nearer the real one than the gap without."], "caution": "Some of these results are doubtful; see the notes after them.", "structure": {"cell": {"a": 4.913, "b": 14.52, "c": 8.222}, "sites": [["Na", "2a", 0, 0, 0], ["Na", "4d", 0, 0.1205, 0.3606], ["Ba", "2b", 0.5, 0, 0.6646], ["Sr", "4e", 0.5, 0.2083, 0.0353], ["Sb", "2b", 0.5, 0, 0.2338], ["Sb", "4d", 0, 0.1714, 0.7443]], "relaxed_in": "r²SCAN+rVV10", "starting_structure": "a calculated one from the Open Quantum Materials Database"}, "values": {"gap_slope_with_pressure_meV_per_GPa": -29.4, "gap_slope_with_log_volume_eV": 0.92, "least_direct_gap_slope_with_log_volume_eV": 0.92, "hydrostatic_bulk_modulus_GPa": 31.3}, "ground_state": {"method": "r²SCAN+rVV10", "program": "dft", "energy_above_hull_meV_per_atom": 1, "band_gap_eV": 1.36, "band_gap_with_spin_orbit_eV": 1.23, "magnetic_order": "none"}, "notes_on_the_results": {"notes": ["With 2% less and more volume (steps of 0.02 in ln V), and the shape and atoms relaxed, the pressure changes by +0.65 and −0.60 GPa, which is a bulk modulus of 31.3 GPa. Each 1% of volume changes a by 0.25%, b by 0.36% and c by 0.39%.", "The r²SCAN+rVV10 gap changes by −20 meV when squeezed and by +17 meV when stretched, so dE/d ln V is 0.92 eV and dE/dP is −29.4 meV per GPa.", "The gap stays direct, so the least direct gap has nearly the same slope.", "A slope of under 1 eV in the volume is within the method's error, so even its sign is unsure."]}, "run_times": {"this_property": ["r²SCAN+rVV10 relaxation in a fixed cell, 6 runs (9 atoms, 144 k-points): from 6 s (1 step) to 27 s (4 steps) on 16 vCPUs, summing to 97 s.", "r²SCAN+rVV10 single point with band energies, 3 runs (9 atoms, bands at 33 k-points): from 28 s (45 k-points) to 40 s (32 k-points) on 4 vCPUs (Intel Xeon), summing to 96 s.", "Together these used 32 vCPU-minutes."]}}